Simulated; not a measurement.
{"title": "Y dissolved in Ta₂N", "series": ["Guests in Ta₂N, on the Ta site", "Y in conducting nitrides, on a metal's site"], "method": "Plane-wave PAW DFT in our DFT code, in a neutral periodic cell of the ideal crystal, of fixed size, at 0 K, with no zero-point energy or spin–orbit coupling. The learned potential PET-OMat-S 1.0 proposed starting structures, and gives none of the values. r²SCAN relaxed them with quicker settings: a 2×2×2 k-mesh, a smearing of 0.2 eV, coarser grids, larger cores for a host's late metals, and plane waves that fade out around 390 eV. r²SCAN's energies are single points at those structures, on a 6×6×6 mesh (interpolated from a coarser one) with that cutoff at 510 eV and a search for lower electronic and magnetic states, and are extrapolated from a smearing of 0.1 eV to none. PBEsol, RPBE and optB86b-vdW gave single points on the coarse mesh, with spin only where r²SCAN has moments and with those structures stretched to each one's own lattice, and take r²SCAN's correction for the mesh. Tantalum has 13 valence electrons.", "definitions": "A solution energy is that of putting one guest atom in the crystal, and is positive where that costs energy. The guest comes from hexagonal close-packed Y. A removed host atom goes to a reservoir at either of two limits. Each is where the host meets that pure element (body-centred cubic Ta; N₂ gas) or, if that comes first, where the other element's vacancies cost nothing. Each method has its own limits, which are named as in r²SCAN. These are outer bounds, which ignore antisites, the host's other compounds and any that the guest would form. A relaxation volume is by how much the defect would swell the crystal at a fixed shape (which the bulk modulus also assumes), from the cell's pressure. The strain energy is roughly what that swelling would take off the solution energy, and hasn't been taken off. A route's highest saddle includes the making of any vacancy, and so is its activation energy in equilibrium, along its easiest direction. Routes and sites that aren't listed aren't compared, and may be lower.", "known_errors": "These solution energies haven't been checked against measurements. In compounds, activation energies were on average 51% off the measured ones, and 9 of 10 were too high. That misses our mark for the values. In tests, a final mesh 1.6 times as dense moved 9 solution energies by 0.03 eV on average (0.9% of their size, and 0.06 eV at most). Cells of twice the size moved 15 solution energies by 0.05 eV on average (1.4% of their size, and 0.19 eV at most). VASP in our DFT code's place moved 9 solution energies by 0.01 eV on average (0.3% of their size, and 0.03 eV at most).", "host": {"name": "Ta₂N", "structure": "ε-Fe₂N type, a hexagonal metal with half its octahedral holes filled", "space_group": "P-31m (162)", "r²SCAN lattice constants, Å": [5.29, 5.29, 4.931], "r²SCAN bulk modulus, GPa": 298, "supercell": "108 sites, at least 11.67 Å from their images", "formation energy, eV per atom": {"r²SCAN": -1.03, "PBEsol": -1.06, "RPBE": -0.78, "optB86b-vdW": -1.03}, "r²SCAN mean Bader charges, e": {"Ta": 0.93, "N": -1.86}, "r²SCAN chemical potentials, in eV from the pure elements'": {"Ta-rich": {"Ta": 0.0, "N": -3.09}, "N-rich": {"Ta": -1.54, "N": 0.0}}}, "sites": {"on the Ta site": {"solution energy, eV": {"against pure Ta": {"r²SCAN": 0.51, "PBEsol": 0.51, "RPBE": 0.5, "optB86b-vdW": 0.4}, "Ta-rich": {"r²SCAN": 0.51, "PBEsol": 0.51, "RPBE": 0.5, "optB86b-vdW": 0.4}, "N-rich": {"r²SCAN": -1.03, "PBEsol": -1.08, "RPBE": -0.67, "optB86b-vdW": -1.14}}, "agreement": "r²SCAN, PBEsol, RPBE and optB86b-vdW put its value against pure Ta from 0.40 to 0.51 eV, a spread of 22% of r²SCAN's value.", "in r²SCAN": {"guest's nearest atoms' distances, Å": {"N": [2.26, 2.27, 2.27]}, "guest's Bader charge, e": 1.48, "guest's Bader volume, Å³": 12.6, "guest's moment, μB": 0.0, "relaxation volume, Å³": 6.7, "those distances in the perfect crystal, Å": {"N": [2.14, 2.16, 2.16]}, "guest's distance from the site, Å": 0.02, "largest move of a host atom, Å": 0.12, "strain energy of the fixed cell, eV": 0.03, "atoms around the guest (x y z from it, Å)": "N 1.86 0.00 1.28; N -0.91 -1.60 -1.32; N -0.91 1.60 -1.32; Ta 0.92 -1.53 2.45; Ta 0.92 1.53 2.45; Ta -1.80 0.00 2.48; Ta -1.78 0.00 -2.50; Ta -2.66 1.55 -0.01; Ta -2.66 -1.55 -0.01; Ta 2.69 1.56 0.02; Ta 2.69 -1.56 0.02; Ta 0.01 -3.11 -0.06; Ta 0.01 3.11 -0.06; Ta 0.87 1.57 -2.56; Ta 0.87 -1.57 -2.56"}}}, "compared": {"Ta-rich": {"each route's highest saddle over the guest on its lowest site, eV": {"by Ta vacancies": {"r²SCAN": 6.15, "PBEsol": 6.36, "RPBE": 5.64, "optB86b-vdW": 6.15}}}, "N-rich": {"each route's highest saddle over the guest on its lowest site, eV": {"by Ta vacancies": {"r²SCAN": 4.61, "PBEsol": 4.78, "RPBE": 4.47, "optB86b-vdW": 4.6}}}}, "run_times": ["r²SCAN relaxation of the perfect supercell, in our DFT code (108 atoms): 62 s on 16 vCPUs (AMD EPYC).", "r²SCAN single points at the full cutoff, on the fine mesh with a search for lower electronic states, and on the coarse mesh, in our DFT code (108 atoms): 356 s on 32 vCPUs (AMD EPYC).", "single points in PBEsol, RPBE, optB86b-vdW, in our DFT code (108 atoms): 112 s on 8 vCPUs (AMD EPYC).", "relaxations of a reference crystal or molecule in each functional, in our DFT code, 8 runs (1 to 9 atoms): 5 to 60 s each on 8 vCPUs (AMD EPYC).", "a search for single sites' forms with the learned potential PET-OMat-S 1.0, which only proposes structures (108 atoms): 74 s on 4 vCPUs (AMD EPYC).", "r²SCAN relaxations of one site, in our DFT code (108 atoms): 109 s on 8 vCPUs (AMD EPYC 9755).", "r²SCAN single points at the full cutoff, on the fine mesh with a search for lower electronic states, and on the coarse mesh, in our DFT code (108 atoms): 36 s on one H100.", "single points in PBEsol, RPBE, optB86b-vdW, in our DFT code (108 atoms): 16 s on one H100."]}